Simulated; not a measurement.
{"formula": "WFe2Ni9", "space_group": "P4/mmm", "property": "orbital make-up of the electronic states", "method": {"name": "r²SCAN, with Löwdin's projections of the states", "program": "our DFT code", "known_error": "In our tests on 61 crystals, our DFT code and VASP agreed within 0.05 eV on a centre and 1 point on a share nine times in ten, but another choice of orbitals often changes a share by 10 to 60% of itself, and typically moves a centre by 0.1 eV, or by 0.3 for an early metal's d and 0.7 for a metal's p."}, "notes": ["Our DFT code projects the states on free atoms' orbitals, made orthogonal by Löwdin's method, and our own script averages over energy, so counts and shares are approximate.", "A shell's centre is the mean energy of the middle 80% of its filled states, over all its element's atoms, and its marks are the means around their 10% and 90% points. Its count includes its share of the bonds, so a formally empty shell has one too.", "Energies are from the Fermi level, and states are counted down to −12 eV, or −17 for W 5d. A shell may have gaps between its marks, so its centre is a mean and needn't be a level. Weight in a distant band can pull a mark far out, and the centre too.", "Densities of states are of both spins, and are converged to about 5%, except beside narrow peaks and in dips. Those at the Fermi level are averaged over about 0.1 eV, so beside a steep edge they take in its tail.", "The rest of the states lies in shells that aren't named, such as most elements' outer s, or in no orbital, as between the atoms. Most metals' empty p shells aren't projected on, so their neighbours' counts and shares take in part of that weight.", "These states are calculated without spin–orbit coupling, which would split W 5d.", "The remaining notes are on the crystal's structure and ground state.", "r²SCAN puts the magnetic metals Cr, Fe and Co too low in energy beside many of their compounds, so one that has been made can seem unstable, most of all where that element is among its competing phases.", "r²SCAN can give a metal moments that are too large, or that the real one lacks, and can choose the wrong order."], "caution": "The crystal's structure or ground state is in some doubt; see the notes after the results.", "values": {"filled_shells": {"W 5d": {"electrons_per_atom": 5.1, "centre_eV": -4.1, "lower_mark_eV": -6.0, "upper_mark_eV": -1.3}, "Fe 3d": {"electrons_per_atom": 6.5, "centre_eV": -3.95, "lower_mark_eV": -5.6, "upper_mark_eV": -1.6}, "Ni 3d": {"electrons_per_atom": 8.8, "centre_eV": -2.53, "lower_mark_eV": -4.5, "upper_mark_eV": -1.1}}, "states_at_the_fermi_level_per_eV_per_atom": 0.5, "mean_states_per_eV_per_atom_in_ranges_from_the_fermi_level": {"−1.5 to 0 eV": 1.09, "−0.3 to 0 eV": 0.51, "0 to 0.3 eV": 0.79, "0 to 1.5 eV": 1.0}, "shares_at_the_fermi_level_percent": {"Ni 3d": 62, "Fe 3d": 14, "W 5d": 11, "the rest": 12}, "states_at_the_fermi_level_per_eV_per_atom_of_its_element": {"W 5d": 0.69, "Fe 3d": 0.43, "Ni 3d": 0.42}}, "structure": {"cell": {"a": 3.548, "c": 10.606}, "sites": [["W", "1a", 0, 0, 0], ["Fe", "2g", 0, 0, 0.3395], ["Ni", "1c", 0.5, 0.5, 0], ["Ni", "2e", 0, 0.5, 0.5], ["Ni", "2h", 0.5, 0.5, 0.3346], ["Ni", "4i", 0, 0.5, 0.1688]], "relaxed_in": "r²SCAN", "starting_structure": "a calculated one from the Alexandria database"}, "ground_state": {"method": "r²SCAN", "program": "our DFT code", "energy_above_hull_meV_per_atom": 43, "magnetic_order": "antiferromagnetic", "kind_of_order_is_decided_in_this_method": false}, "notes_on_the_results": {"notes": ["Within 1.5 eV of the Fermi level the density of states, per eV and atom and averaged over about 0.1 eV, is highest (2.55) at the lower end of that range. Within 1.5 eV of the Fermi level it is lowest (0.42) at −0.55 eV.", "The remaining notes are on the crystal's structure and ground state.", "The magnetic order is undecided, since the lowest states are too close to rank with confidence."]}, "run_times": {"this_property": ["Our DFT code, r²SCAN single point with density of states (24 atoms, 300 k-points, 1,444-point k-mesh for the density of states, spin-polarised): 2.1 min on 16 vCPUs (AMD EPYC)."]}}